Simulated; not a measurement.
{"formula": "ZrFeB4", "space_group": "Pbam", "property": "plasma frequency and Fermi velocity", "method": {"name": "r²SCAN", "program": "The DFT code and BoltzTraP2 26.3.1", "known_error": "In our tests on 28 metals, its plasma frequencies missed the measured ones by 13% in the median and were mostly too high, most of all in the magnets Fe and FeSn, at 1.7 and 2.6 times the measured."}, "notes": ["BoltzTraP2 interpolated the bands from 1560 irreducible k-points. The sums over the Fermi surface are at 300 K, without spin–orbit coupling. The plasma frequency is Drude's, unscreened. All electrons are taken to have one mean free path λ, which isn't calculated. Correlations that make electrons heavier are left out.", "These are the figures of the magnetic order that is given, and can change much with that order.", "The remaining notes are on the crystal's structure and ground state.", "r²SCAN can give a metal moments that are too large, or that the real one lacks, and can choose the wrong order."], "structure": {"cell": {"a": 5.765, "b": 11.176, "c": 3.283}, "sites": [["Zr", "4g", 0.1269, 0.1512, 0], ["Fe", "4g", 0.1305, 0.4111, 0], ["B", "4h", 0.0255, 0.6932, 0.5], ["B", "4h", 0.1152, 0.5474, 0.5], ["B", "4h", 0.1342, 0.9679, 0.5], ["B", "4h", 0.2131, 0.8138, 0.5]], "relaxed_in": "r²SCAN", "starting_structure": "a calculated one from the Open Quantum Materials Database"}, "values": {"plasma_frequency_eV": 2.0, "rms_fermi_velocity_1e5_m_per_s": 2.33, "resistivity_times_mean_free_path_1e-16_ohm_m2": 30.7, "lowest_plasma_frequency_eV": 1.72, "highest_plasma_frequency_eV": 2.21, "resistivity_times_mean_free_path_along_best_axis_1e-16_ohm_m2": 25.3, "resistivity_times_mean_free_path_along_worst_axis_1e-16_ohm_m2": 37.9}, "ground_state": {"method": "r²SCAN", "program": "dft", "energy_above_hull_meV_per_atom": 0, "magnetic_order": "antiferromagnetic"}, "notes_on_the_results": {"notes": ["The plasma frequency is 2.21 eV along b, 2.04 along a and 1.72 along c, with a root mean square of 2.00. On their own k-mesh, these sums have 0.25 states per eV and atom at the Fermi level.", "The resistivity times λ is 25.3 × 10⁻¹⁶ Ω m² along b, 31.4 along a and 37.9 along c, with a harmonic mean of 30.7."]}, "run_times": {"this_property": ["r²SCAN single point with band energies, 14 runs (48 atoms, 216 k-points, spin-polarised): from 73 s (bands at 92 k-points) to 5.2 min (bands at 320 k-points) on 16 vCPUs, summing to 38 min.", "BoltzTraP2, band interpolation and Boltzmann transport, 5 runs (48 atoms, 24 bands): from 3 s (42 irreducible k-points) to 19 s (1,560 irreducible k-points) on 4 vCPUs (AMD EPYC), summing to 36 s.", "Together these used 10 vCPU-hours."]}}